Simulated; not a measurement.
{"formula": "BaSrHfSnO6", "space_group": "F-43m", "property": "surface energy and band edges", "of": {"face": "(2 1 0)", "terminations": ["BaSrO2, with HfSnO4 at 0.92 Å beneath it as cut", "HfSnO4, with BaSrO2 at 0.92 Å beneath it as cut"]}, "method": {"name": "r²SCAN on a slab", "program": "dft"}, "notes": ["The cut breaks 13.2 Ba–O (2.91 Å), 13.2 Sr–O (2.91 Å), 4.0 Hf–O (2.07 Å) and 4.0 Sn–O (2.05 Å) bonds per nm², for the two new faces together.", "The slab's two sides differ, so its energy and stress are their means, and any pair of numbers is in the order of the terminations.", "The slab is bare and stoichiometric. A learned potential (PET-OMat) chose its cut.", "The values leave out spin–orbit coupling.", "The remaining notes are on the crystal's structure and ground state.", "The gap in r²SCAN is typically 20 to 30% too narrow, by our tests."], "caution": "Some of these results are doubtful; see the notes after them.", "values": {"mean_surface_energy_J_per_m2": null, "ionisation_energy_eV": null, "electron_affinity_eV": null}, "structure": {"cell": {"a": 8.242}, "sites": [["Ba", "4a", 0, 0, 0], ["Sr", "4b", 0.5, 0.5, 0.5], ["Hf", "4c", 0.25, 0.25, 0.25], ["Sn", "4d", 0.75, 0.75, 0.75], ["O", "24g", -0.0008, 0.25, 0.25]], "relaxed_in": "r²SCAN", "starting_structure": "a calculated one from the Materials Project", "slab": {"atoms": 90, "thickness_A": 16.6, "surface_cell": {"a": 8.24, "b": 10.09, "gamma": 114.1}}}, "ground_state": {"method": "r²SCAN", "program": "dft", "energy_above_hull_meV_per_atom": 19, "magnetic_order": "none"}, "notes_on_the_results": {"notes": ["As cut, the slab has an electric field inside, from a polar cut or from charge that passes between its sides, and it wasn't relaxed. Another termination of this face needn't have one. Such a field tilts a slab's levels, and makes its energy depend on its thickness. So its figures are unreliable, and none is given as a value."], "on_the_method": {"known_error": "None applies, since it gives no value."}}, "run_times": {"this_property": ["The learned potential PET-OMat, first guess at the structure, which DFT may not use (10 atoms): 10 s on 4 vCPUs (Intel Xeon).", "The learned potential PET-OMat, screening and relaxations of candidate slabs, 4 runs (at most 128 atoms): from 40 s (1 face) to 5.2 min (8 faces) on 16 vCPUs (AMD EPYC), summing to 10 min.", "r²SCAN single point, 11 runs (cell with vacuum): from 29 s (50 atoms, 16 k-points) to 10 min (80 atoms, 60 k-points) on 16 vCPUs (Intel Xeon), summing to 44 min.", "r²SCAN single point, 10 runs: from 8 s (10 atoms, 80 k-points) to 4.5 min (10 atoms, 1,512 k-points) on 4 vCPUs, summing to 14 min.", "r²SCAN relaxation in a fixed cell (30 atoms, 9 k-points, cell with vacuum, 6 steps): 38 s on 4 vCPUs (AMD EPYC 9R45).", "r²SCAN relaxation in a fixed cell, 2 runs (cell with vacuum): 36 s (50 atoms, 9 k-points, 7 steps) and 68 s (60 atoms, 6 k-points, 8 steps) on 16 vCPUs (Intel Xeon).", "r²SCAN relaxation in a fixed cell (40 atoms, 6 k-points, cell with vacuum, 6 steps): 5 s on one H100 GPU.", "r²SCAN single point with band energies, 2 runs (cell with vacuum): 87 s (50 atoms, 16 k-points, bands at 28 k-points) and 2.4 min (60 atoms, 12 k-points, bands at 22 k-points) on 16 vCPUs (Intel Xeon).", "r²SCAN single point with band energies (10 atoms, 4×4×4 k-mesh, bands at 1 k-point): 8 s on 4 vCPUs (Intel Xeon).", "HSE06 single point with band energies (10 atoms, 4×4×4 k-mesh, bands at 1 k-point): 17 s on 16 vCPUs (AMD EPYC).", "HSE06 single point, 2 runs (cell with vacuum): 59 s (30 atoms, 9 k-points) and 84 s (40 atoms, 6 k-points) on 16 vCPUs (Intel Xeon).", "Together these used 18 vCPU-hours and 5 s of an H100.", "These runs were for 6 cuts of its faces together."]}}